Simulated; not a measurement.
{"formula": "Sc6Bi3As2Te", "space_group": "C2/m", "property": "plasma frequency and Fermi velocity", "method": {"name": "r²SCAN", "program": "The DFT code and BoltzTraP2 26.3.1", "known_error": "In our tests on 28 metals, its plasma frequencies missed the measured ones by 13% in the median and were mostly too high, most of all in the magnets Fe and FeSn, at 1.7 and 2.6 times the measured."}, "notes": ["BoltzTraP2 interpolated the bands from 1453 irreducible k-points. The sums over the Fermi surface are at 300 K, without spin–orbit coupling. The plasma frequency is Drude's, unscreened. All electrons are taken to have one mean free path λ, which isn't calculated. Correlations that make electrons heavier are left out."], "values": {"plasma_frequency_eV": 2.83, "rms_fermi_velocity_1e5_m_per_s": 5.22, "resistivity_times_mean_free_path_1e-16_ohm_m2": 33.0, "lowest_plasma_frequency_eV": 2.59, "highest_plasma_frequency_eV": 3.0, "resistivity_times_mean_free_path_along_best_axis_1e-16_ohm_m2": 29.5, "resistivity_times_mean_free_path_along_worst_axis_1e-16_ohm_m2": 38.9}, "structure": {"cell": {"a": 17.952, "b": 4.086, "c": 8.255, "beta": 103.74}, "sites": [["Sc", "4i", 0.1719, 0, 0.6064], ["Sc", "4i", 0.1742, 0, 0.0692], ["Sc", "4i", 0.4888, 0, 0.2417], ["Bi", "2a", 0, 0, 0], ["Bi", "4i", 0.3385, 0, 0.6679], ["As", "4i", 0.3314, 0, 0.1651], ["Te", "2c", 0, 0, 0.5]], "relaxed_in": "r²SCAN", "starting_structure": "a calculated one from the Alexandria database"}, "ground_state": {"method": "r²SCAN", "program": "dft", "energy_above_hull_meV_per_atom": 55, "magnetic_order": "none"}, "notes_on_the_results": {"notes": ["The plasma frequency is 3.00 eV along b, 2.87 at 25° from the normal to the ab plane and 2.59 at 3° from [10−1], with a root mean square of 2.83. On their own k-mesh, these sums have 0.27 states per eV and atom at the Fermi level.", "The resistivity times λ is 29.5 × 10⁻¹⁶ Ω m² along b, 31.8 at 22° from the normal to the ab plane and 38.9 along [10−1], with a harmonic mean of 33.0."]}, "run_times": {"this_property": ["r²SCAN single point with band energies, 7 runs (12 atoms, 160 k-points): from 13 s (bands at 85 k-points) to 65 s (bands at 1,453 k-points) on 16 vCPUs (AMD EPYC), summing to 3.9 min.", "BoltzTraP2, band interpolation and Boltzmann transport, 4 runs (12 atoms): from 2 s (5 bands, 85 irreducible k-points) to 9 s (6 bands, 1,453 irreducible k-points) on 4 vCPUs (Intel Xeon), summing to 16 s.", "Together these used 64 vCPU-minutes."]}}